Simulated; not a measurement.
{"formula": "RbTl2UTe4", "space_group": "P2/m", "property": "relaxed structure and formation energy", "method": {"name": "r²SCAN+rVV10", "program": "dft", "known_error": "On compounds of Pa to Cm in our tests, with or without rVV10, it missed over 50 measured formation enthalpies by 0.07 to 0.08 eV per atom and 147 volumes by 2.2% on average. Its competing phases and elements may have used any of our builds. Put on one zero, their energies agreed within 0.13 meV per atom in nine of ten, but about one magnetic run in fifty ended in another state."}, "notes": ["A learned potential took the relaxation's first steps, and DFT finished it. No distortion of lower symmetry was looked for, except any that an order of spins or orbitals brings, so the crystal may be unstable against one.", "The values with spin–orbit coupling rest on a further run, with no atom moved and the spins started along c. All the others leave it out. With Pa to Cm we haven't tested the coupling's effect on the formation energy against measurement, and it can differ much between functionals and between programs.", "The hull is built from a list of measured and predicted phases of these elements, in the same method. Most of those were relaxed by a learned potential and then loosely by DFT, which in a few left the potential's cell as it was.", "In our tests the cohesive energies of Th to Cm missed by up to 1 eV per atom.", "Without spin–orbit coupling, which lowers free atoms of Tl, Pb, Bi and Po, the cohesive energy is too high.", "The states at the Fermi level are averaged over about 0.1 eV.", "A label such as Tl1 counts that element's sites, in the structure's order.", "The formation energy is relative to bcc Rb, hcp Tl, α-U and trigonal Te.", "Our list of phases has no other structure of this formula, so none was compared.", "A partly filled 5f shell has several states in r²SCAN, and a calculation can end in one that is up to 0.1 eV per atom above the lowest, with another gap and another ranking of the magnetic orders. In our tests, r²SCAN's volumes for metals with moments on uranium ran from 4% too small to 7% too large.", "The moments on uranium are the spins alone, without the orbital moment, which opposes the spin and is usually as large or larger. The real moments on uranium, and their order, may be quite different, and in many such metals they vanish.", "Uranium has no stable isotope, so this crystal is radioactive.", "DFT can miss strong correlation in the 5f bands of uranium, so the real states at the Fermi level may be quite different.", "r²SCAN+rVV10 can give a metal moments that are too large, or that the real one lacks, and can choose the wrong order."], "values": {"formation_energy_eV_per_atom": -0.714, "energy_above_hull_meV_per_atom": 81, "cohesive_energy_eV_per_atom": 3.41, "band_gap_eV": 0.0, "states_at_fermi_level_per_eV_per_atom": 0.49, "unenhanced_sommerfeld_coefficient_mJ_per_K2_per_mol_of_atoms": 1.15, "density_g_per_cm3": 6.95, "volume_Å3_per_atom": 37.09, "magnetic_order": "antiferromagnetic", "kind_of_order_is_decided_in_this_method": true, "net_moment_μB_per_formula_unit": 0.0, "formation_energy_with_spin_orbit_eV_per_atom": -0.692, "band_gap_with_spin_orbit_eV": 0.0, "states_at_fermi_level_with_spin_orbit_per_eV_per_atom": 0.52, "dimensions_of_bonding": 3, "is_polar": false, "nearest_neighbours_Å": {"U–Te": 3.01, "Tl–Te": 3.19, "Rb–Te": 3.5}, "neighbours": {"Rb": "6 Te (2 at 3.50 and 4 at 3.52 Å) [RbTe₆ octahedron, angles 77 to 103°]", "Tl1": "6 Te (4 at 3.59 and 2 at 3.71 Å) [TlTe₆ octahedron, angles 78 to 102°]", "Tl2": "6 Te (4 at 3.19 and 2 at 3.24 Å) [TlTe₆ octahedron, angles 83 to 97°]", "U": "6 Te (2 at 3.01 and 4 at 3.10 Å) [UTe₆ octahedron, angles 87 to 93°]", "Te1": "2 U at 3.10 Å, 3 Tl (1 at 3.24 and 2 at 3.59 Å) and 1 Rb at 3.50 Å", "Te2": "1 U at 3.01 Å, 3 Tl (2 at 3.19 and 1 at 3.71 Å) and 2 Rb at 3.52 Å"}, "lowest_mixture_of_other_formulas": [{"formula": "Tl5Te3", "space_group": "I4/mcm", "share_of_atoms": 0.333, "formation_energy_eV_per_atom": -0.338, "structure_is_from": "the Materials Project"}, {"formula": "Rb2UTe3", "space_group": "C2/m", "share_of_atoms": 0.292, "formation_energy_eV_per_atom": -1.212, "structure_is_from": "the Materials Project"}, {"formula": "RbU2Te6", "space_group": "Amm2", "share_of_atoms": 0.25, "formation_energy_eV_per_atom": -0.968, "structure_is_by_analogy": true}, {"formula": "Tl2UTe3", "space_group": "C2/m", "share_of_atoms": 0.125, "formation_energy_eV_per_atom": -0.7, "structure_is_from": "Alexandria"}], "energy_above_that_mixture_meV_per_atom": 81}, "structure": {"cell": {"a": 8.04, "b": 4.51, "c": 8.585, "beta": 107.57}, "sites": [["Rb", "1a", 0, 0, 0], ["Tl", "1e", 0.5, 0.5, 0], ["Tl", "1g", 0.5, 0, 0.5], ["U", "1f", 0, 0.5, 0.5], ["Te", "2m", 0.2256, 0, 0.7089], ["Te", "2n", 0.2451, 0.5, 0.2959]], "relaxed_in": "r²SCAN+rVV10", "before_relaxation": {"source": "a calculated one from the Alexandria database", "space_group": "P2/m", "cell": {"a": 8.353, "b": 4.585, "c": 8.608, "beta": 108.14}, "sites": [["Rb", "1a", 0, 0, 0], ["Tl", "1e", 0.5, 0.5, 0], ["Tl", "1g", 0.5, 0, 0.5], ["U", "1f", 0, 0.5, 0.5], ["Te", "2m", 0.2158, 0, 0.7022], ["Te", "2n", 0.2254, 0.5, 0.3003]]}}, "notes_on_the_results": {"notes": ["Through its 6 Te, Tl1 shares edges with 6 Tl and 2 U, and corners with 6 U. Through its 6 Te, Tl2 shares edges with 6 Tl and 4 U. Through its 6 Te, U shares edges with 6 Tl and 2 U, and corners with 6 Tl. That count leaves out Rb."]}, "run_times": {"relaxation_and_ground_state": ["The learned potential PET-OMat, first guess at the structure, which DFT may not use (8 atoms): 12 s on 4 vCPUs (AMD EPYC).", "r²SCAN+rVV10 single point (8 atoms, 32 k-points, spin-polarised): 1.9 min on 4 vCPUs (Intel Xeon).", "r²SCAN+rVV10 single point, 9 runs (spin-polarised, light settings): from 26 s (8 atoms, 168 k-points) to 3.3 min (32 atoms, 45 k-points) on 16 vCPUs (Intel Xeon), summing to 12 min.", "r²SCAN+rVV10 relaxation, 4 runs (spin-polarised): from 4.6 min (8 atoms, 300 k-points, 5 steps) to 11 min (16 atoms, 160 k-points, 4 steps) on 16 vCPUs (Intel Xeon), summing to 32 min.", "r²SCAN+rVV10 single point (8 atoms, 144 k-points, light settings): 22 s on 4 vCPUs (Intel Xeon).", "r²SCAN+rVV10 single point, 4 runs (16 atoms, spin-polarised, light settings): from 16 s (84 k-points) to 29 s (72 k-points) on 16 vCPUs (Intel Xeon), summing to 96 s.", "r²SCAN+rVV10 single point with band energies (16 atoms, 160 k-points, bands at 126 k-points, spin-polarised): 3.1 min on 16 vCPUs (Intel Xeon).", "r²SCAN+rVV10 single point with density of states (16 atoms, 40 k-points, 320-point k-mesh for the density of states, spin-polarised): 2.8 min on 16 vCPUs (Intel Xeon).", "r²SCAN+rVV10+SOC single point with density of states (16 atoms, 40 k-points, 320-point k-mesh for the density of states): 5.9 min on 16 vCPUs (Intel Xeon).", "Together these used 16 vCPU-hours."]}}